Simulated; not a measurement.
{"formula": "K2Hg3Sn2S8", "space_group": "Aea2", "property": "relaxed structure and ground state", "method": {"name": "r²SCAN+rVV10", "program": "dft", "spin_orbit_shift_from": {"band gap": "r²SCAN+rVV10+SOC", "formation energy": "r²SCAN+rVV10+SOC"}, "in_general": "The crystal is relaxed with density functional theory in a plane-wave PAW code, using r²SCAN+rVV10, with spin. That is r²SCAN, a meta-GGA functional, with the nonlocal rVV10 term for dispersion forces. DFT starts from a learned potential's guess (PET-MAD or PET-OMat) where that lies near the starting structure, and from the starting structure too where the guess goes far. A few collinear magnetic orders are tried wherever a moment survives, and the relaxation keeps the starting symmetry unless such an order lowers it. All this is at 0 K, for perfectly ordered crystals, without zero-point energy, spin–orbit coupling or a Hubbard U."}, "structure": {"cell": {"a": 19.596, "b": 9.959, "c": 8.32}, "sites": [["K", "8b", 0.1203, 0.213, 0], ["Hg", "4a", 0, 0, 0.3497], ["Hg", "8b", 0.2448, 0.4648, 0.1837], ["Sn", "8b", 0.1315, 0.2188, 0.5017], ["S", "8b", 0.0275, 0.2308, 0.3432], ["S", "8b", 0.124, 0.0163, 0.6608], ["S", "8b", 0.1331, 0.4212, 0.6614], ["S", "8b", 0.2308, 0.2158, 0.343]], "relaxed_in": "r²SCAN+rVV10", "starting_structure": "a measured one from the Crystallography Open Database", "before_relaxation": {"space_group": "Aea2", "cell": {"a": 19.563, "b": 9.853, "c": 8.467}, "sites": [["K", "8b", 0.1163, 0.2066, 0], ["Hg", "4a", 0, 0, 0.3543], ["Hg", "8b", 0.2452, 0.4607, 0.1953], ["Sn", "8b", 0.1332, 0.215, 0.5071], ["S", "8b", 0.0308, 0.2302, 0.3483], ["S", "8b", 0.125, 0.0108, 0.6609], ["S", "8b", 0.1328, 0.4167, 0.665], ["S", "8b", 0.233, 0.2126, 0.3537]]}}, "values": {"volume_Å3_per_atom": 27.06, "density_g_per_cm3": 4.8, "formation_energy_eV_per_atom": -0.655, "cohesive_energy_eV_per_atom": 3.03, "band_gap_eV": 1.55, "least_direct_gap_eV": 2.23, "formation_energy_with_spin_orbit_eV_per_atom": -0.656, "band_gap_with_spin_orbit_eV": 1.54, "magnetic_order": "none"}, "measured": ["Measured at an unlisted temperature: a = 19.563 Å, b = 9.853 Å and c = 8.467 Å (Liao et al., Journal of the American Chemical Society, 2003; COD 4114010). The relaxed volume is 0.5% smaller. In the measured cell, the relaxed fractional coordinates put every atom within 0.11 Å of its measured place."], "notes_on_the_results": {"notes": ["Relaxed K₂Hg₃Sn₂S₈: space group Aea2, 30 atoms in the primitive cell, 27.06 Å³ per atom, 4.80 g/cm³", "Neighbours: K has 8 S at 3.20 to 3.58 Å [KS₈ triangular dodecahedron]. Hg1 has 4 S (2 at 2.36 and 2 at 3.14 Å, the nearest two 177° apart) [HgS₄, with angles of 86, 92, 120 and 177°; 2 more S at 3.55 Å]. Hg2 has 4 S (2 at 2.43 to 2.44 and 2 at 2.83 to 2.87 Å, the nearest two 171° apart) [HgS₄, with angles of 89 to 171°]. Sn has 4 S at 2.35 to 2.43 Å [SnS₄ tetrahedron, angles 106 to 113°]. S1 and S2 have 1 Hg at 2.36 to 2.43 Å, 1 Sn at 2.42 to 2.43 Å (Hg–S–Sn 98 to 99°) and 2 K at 3.22 to 3.44 Å. S3 has 1 Sn at 2.41 Å, 2 Hg at 2.44 and 3.14 Å and 2 K at 3.21 and 3.51 Å. S4 has 1 Sn at 2.35 Å, 2 Hg at 2.83 and 2.87 Å and 2 K at 3.20 and 3.58 Å. The shortest Hg–Sn distance is 3.60 Å and K–Hg 3.82 Å.", "Formation energy: −0.655 eV per atom, from bcc K (space group Im-3m), solid Hg (space group R-3m), grey Sn (space group Fd-3m) and orthorhombic S₈ (space group Fddd).", "Magnetism: no moments survive from a start with parallel spins.", "Band gap (r²SCAN+rVV10): 1.55 eV, indirect, from the zone-boundary point k = (0, 1, 0) to Γ. The least direct gap is 2.23 eV, at Γ. Here k is in the reciprocal axes of the conventional cell.", "Band gap in r²SCAN+rVV10, with spin–orbit coupling: 1.54 eV, against 1.55 eV without it. With it the least direct gap is 2.23 eV.", "In r²SCAN+rVV10 the coupling lowers the formation energy by 0.001 eV per atom, to −0.656."]}, "run_times": {"this_calculation": ["r²SCAN+rVV10 single point, 2 runs (30 atoms): 16 s (16 k-points, spin-polarised) and 30 s (50 k-points) on 16 vCPUs (AMD EPYC).", "r²SCAN+rVV10 single point (30 atoms, 9 k-points): 29 s on 4 vCPUs (Intel Xeon).", "r²SCAN+rVV10 relaxation (30 atoms, 16 k-points, 7 steps): 86 s on 16 vCPUs (Intel Xeon).", "r²SCAN+rVV10 single point with band energies, 2 runs (30 atoms, 16 k-points): 14 s (bands at 8 k-points) and 57 s (bands at 35 k-points) on 16 vCPUs.", "r²SCAN+rVV10+SOC single point with band energies (30 atoms, 9 k-points, bands at 12 k-points): 44 s on 16 vCPUs (AMD EPYC).", "Together these used 68 vCPU-minutes."]}}